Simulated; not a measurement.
{"formula": "Sc2TeS2", "space_group": "Immm", "property": "point defect", "of": {"defect": "F on S's site"}, "method": {"name": "HSE06 supercell at one k-point, with the atoms held where r²SCAN+rVV10 left them after a search in PBEsol, and corrected for its size", "program": "VASP 6.6.1, with our DFT code for the band gap and the permittivities, and pydefect 0.10.1 for the correction"}, "notes": ["Charges from +1 to −1 were calculated, in a supercell of 50 atoms whose images lie 10.9 Å apart. There, at one mean-value k-point, away from Γ, VASP relaxed eleven defect structures with PBEsol, and then, with r²SCAN+rVV10, the best at each charge that the defect held. A relaxation stops, often at its first step in the second functional, once it is predicted to gain under 4 meV more in the first or 8 meV in the second, and that gain is counted. One that runs out of steps may have up to 50 meV left. The size correction (after Kumagai and Oba) uses a static permittivity of 17 to 24 by axis.", "Only the nearest neighbours are listed, so longer bonds may be left out.", "A shallow level's depth isn't the hybrid's own, since the model takes its mass and permittivity from the study in r²SCAN.", "The remaining notes are on the crystal's structure and ground state.", "Without spin–orbit coupling, a narrow gap in r²SCAN+rVV10 of a compound of Sb, Te, Hg or Tl can be too wide as well as too narrow."], "caution": "Some of these results are doubtful; see the notes after them.", "values": {"host_band_gap_eV": 1.53, "stable_charges": [1, 0], "further_charges_may_be_stable": true, "transition_levels": [{"charges": "+1/0", "above_valence_band_eV": 1.5, "below_conduction_band_eV": 0.03, "kind": "shallow donor"}]}, "structure": {"cell": {"a": 3.9, "b": 5.079, "c": 12.531}, "sites": [["Sc", "4i", 0, 0, 0.1707], ["Te", "2b", 0, 0.5, 0.5], ["S", "4j", 0.5, 0, 0.3044]], "relaxed_in": "r²SCAN+rVV10", "starting_structure": "a calculated one, made by putting other elements into a structure from the Materials Project or the Crystallography Open Database and relaxing it with the learned potential PET-OMat"}, "ground_state": {"method": "r²SCAN+rVV10", "program": "our DFT code", "energy_above_hull_meV_per_atom": 25, "magnetic_order": "none"}, "notes_on_the_results": {"notes": ["VASP then ran HSE06 on two of the defect's structures and on the perfect cell, with the atoms held. Those are the states that were stable in r²SCAN or might become so, and the hybrid hasn't tested any other charge. The valence-band top is the perfect cell's highest level, moved by r²SCAN's step from its k-point to the true top, and the gap of 1.5 eV is HSE06's by our DFT code. These values leave out spin–orbit coupling, which narrows the ground state's gap by 0.08 eV.", "As the Fermi level rises through the gap, the defect's charge goes from +1 to 0. (+1/0) is shallow: no deeper state of its electron was found, and a hydrogen-like model with a calculated band mass of 0.64 free-electron masses binds it by roughly 0.025 eV. No negative state was found to be stable in the gap.", "Counting from the valence-band top, the study from r²SCAN+rVV10's energies, in the same gap, has (+1/0) shallow, about 0.025 eV from the conduction-band bottom by a hydrogen-like model.", "At a charge of +1, it has 3 Sc at 2.27 to 2.30 Å, where S had 4 Sc at 2.57 Å (of which 1 Sc is now 3.24 Å away), and lies 0.6 Å off the site.", "In HSE06 some of the charge is in a band at a charge of 0, so that state is left out.", "At a charge of −1 the extra electrons spread widely from each of the search's usual starting structures that settled in PBEsol, whose conduction band lies too low. So four distorted starting structures were relaxed again at a k-point where that band lies 0.17 eV higher. None gave a settled structure with those electrons localised in the gap. A DX centre isn't ruled out.", "These further numbers aren't settled. A state at a charge of 0 isn't counted, since some of the charge is in a band. If it is counted, then by HSE06's own states, at +1 and 0, (+1/0) lies 0.14 eV inside the conduction band. The energy of so spread an electron depends on the cell. At its one k-point, the perfect crystal's lowest empty level lies 0.31 eV above the conduction-band bottom, and the electron gains up to 0.11 eV by exchange with itself."], "on_the_method": {"known_error": "Twenty donors' levels were 0.13 eV from measured ones on average, but the eight deeper than 0.1 eV were 0.3 off and the worst 1.2."}}, "run_times": {"this_property": ["Our DFT code, r²SCAN single point, 2 runs (5 atoms): 5 s (72 k-points) and 12 s (320 k-points) on 4 vCPUs (AMD EPYC).", "Our DFT code, r²SCAN single point with band energies, 3 runs (5 atoms, 72 k-points): from 7 s (bands at 12 k-points) to 46 s (bands at 109 k-points) on 4 vCPUs, summing to 61 s.", "Our DFT code, HSE06 single point with band energies (5 atoms, 144 k-points, bands at 6 k-points): 1.8 min on 16 vCPUs (Intel Xeon).", "Our DFT code, r²SCAN single point with band energies (5 atoms, 243 k-points, bands at 4 k-points): 4 s on 4 vCPUs (AMD EPYC 9R45).", "Our DFT code, r²SCAN DFPT Γ-point phonons, permittivity and Born charges with their ground state (5 atoms, 144 k-points, 576-point k-mesh for the density and further k-points of its own for the field's response): 1.9 min on 4 vCPUs (Intel Xeon Platinum 8375C).", "pydefect, finite-size charge corrections, 10 runs: 2 to 4 s each on 4 vCPUs, summing to 30 s.", "Its runs, timed or not, include those on the perfect crystal, and the semilocal search for the defect's structures."]}}